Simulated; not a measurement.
{"formula": "Na6MnCl8", "space_group": "Fm-3m", "property": "magnetic ground state among collinear orders", "method": {"name": "r²SCAN+U (U = 1.7 eV on Mn)", "program": "dft", "known_error": "On oxides and halides with a U in our tests, it told rightly whether a magnet has a net moment or is an antiferromagnet in 158 of 184, missed measured ordered moments by 0.3 μB on average, and gave an order to 10 of 11 that really have none. Its competing phases and elements may have used one too. Put on one zero, their energies agreed within 0.13 meV per atom in nine of ten, but about one magnetic run in fifty ended in another state."}, "notes": ["The moments are spins alone, and a site's is that within a sphere whose radius is about 0.4 of its atom's shortest bond.", "In our tests on five chlorides and bromides, the gap in r²SCAN with a U was up to 1.5 eV too narrow."], "caution": "Some of these results are doubtful; see the notes after them.", "values": {"magnetic_order": "antiferromagnetic", "kind_of_order_is_decided_in_this_method": false, "net_moment_μB_per_formula_unit": 0.0, "site_moments_μB": {"Mn": [4.52, -4.52]}, "list_of_orders": [{"order": "the ground state's order (spins opposed in 2/3 of the Mn–Mn pairs at 7.90 Å)", "energy_meV_per_magnetic_atom": -0.3}, {"order": "spins opposed in half of the Mn–Mn pairs at 7.90 Å", "energy_meV_per_magnetic_atom": -0.2}, {"order": "parallel spins", "energy_meV_per_magnetic_atom": 0}]}, "structure": {"cell": {"a": 11.17}, "sites": [["Na", "24d", 0, 0.25, 0.25], ["Mn", "4a", 0, 0, 0], ["Cl", "8c", 0.25, 0.25, 0.25], ["Cl", "24e", 0.2299, 0, 0]], "relaxed_in": "r²SCAN+U (U = 1.7 eV on Mn)", "starting_structure": "a measured one from the Crystallography Open Database"}, "ground_state": {"method": "r²SCAN+U", "program": "dft", "energy_above_hull_meV_per_atom": 0}, "notes_on_the_results": {"notes": ["By their coarse meshes of k-points, the list's energies can be several meV off.", "The magnetic order is undecided, since the lowest states are too close to rank with confidence. One of them has a net moment of 5.0 μB per formula unit, and the values are for another. Spins are opposed in 2/3 of the Mn–Mn pairs at 7.90 Å and in none at 11.17 Å. The spins form alternating (100) layers, 5.6 Å apart. The spins lie 7.9 Å or more apart and hardly couple, so they would be paramagnetic at all but the lowest temperatures.", "This is the lowest state found from three collinear starts. The list's distances and energies, per Mn, are from rougher runs with fewer k-points, on the structure relaxed from parallel spins. With the full k-points, and relaxed only where that promised a gain, this state lies 0.3 meV per Mn below parallel spins. Relaxing this order promised next to no gain, so its structure is the one to which the parallel start relaxed. The gap depends on the order: in r²SCAN+U and on the same k-points, another state, with a net moment of 5.0 μB per formula unit, has a gap that is 0.13 eV narrower."]}}